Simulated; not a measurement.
{"formula": "CsNaAg2Se2", "space_group": "P-3m1", "property": "effective masses", "method": {"name": "r²SCAN+rVV10 without spin–orbit coupling or phonons, as the bare bands' conductivity masses, averaged over each edge's carriers at 300 K", "program": "The DFT code and BoltzTraP2 26.3.1"}, "notes": ["A carrier's mass is the harmonic mean over directions.", "The distance to the next band is the least at one k-point, among the states within 0.1 eV of the edge.", "Spin–orbit coupling splits a degenerate valence top, and can make the holes' density-of-states mass lighter.", "The remaining notes are on the crystal's structure and ground state.", "r²SCAN+rVV10 puts Cu's and Ag's filled d levels too high, so such a compound's gap is typically 0.6 to 1.1 eV too narrow, and can close."], "caution": "Some of these results are doubtful; see the notes after them.", "values": {"electron_mass_mₑ": 0.12, "electron_masses_by_direction_mₑ": {"in the ab plane": 0.091, "along c": 0.29}, "electron_density_of_states_mass_mₑ": 0.13, "effective_density_of_conduction_states_at_300_K_per_cm3": 1.1e+18, "conduction_bottom_at": "Γ", "distance_to_the_next_conduction_band_eV": 0.83, "hole_mass_mₑ": 0.47, "hole_masses_by_direction_mₑ": {"in the ab plane": 0.32, "along c": 5.3}, "hole_density_of_states_mass_mₑ": 1.2, "effective_density_of_valence_states_at_300_K_per_cm3": 3.2e+19, "valence_top_at": "Γ", "distance_to_the_next_valence_band_eV": 0.0}, "structure": {"cell": {"a": 4.563, "c": 8.678}, "sites": [["Cs", "1a", 0, 0, 0], ["Na", "1b", 0, 0, 0.5], ["Ag", "2d", "1/3", "2/3", 0.3252], ["Se", "2d", "1/3", "2/3", 0.7038]], "relaxed_in": "r²SCAN+rVV10", "starting_structure": "a calculated one from the Alexandria database"}, "ground_state": {"method": "r²SCAN+rVV10", "program": "dft", "energy_above_hull_meV_per_atom": 22, "magnetic_order": "none"}, "notes_on_the_results": {"notes": ["Two bands meet at the valence top, to within 5 meV.", "The gap of these bands, 0.65 eV, is well under HSE06's with spin–orbit coupling, 1.12, so a light band's mass is probably too light."], "on_the_method": {"known_error": "These bands' gap is far from HSE06's, which our tests don't cover, and a light band's mass can then be off by a factor of two or more."}}, "run_times": {"this_property": ["r²SCAN+rVV10 single point with band energies, 4 runs (6 atoms, 196 k-points): from 12 s (bands at 64 k-points) to 21 s (bands at 136 k-points) on 4 vCPUs (Intel Xeon), summing to 63 s.", "r²SCAN+rVV10 single point with band energies, 2 runs (6 atoms, 196 k-points, bands at 320 k-points): 5 to 11 s each on 16 vCPUs.", "BoltzTraP2, band interpolation and Boltzmann transport (6 atoms, 5 bands, 334 irreducible k-points): 29 s on 4 vCPUs (AMD EPYC).", "Together these used 10 vCPU-minutes."]}}